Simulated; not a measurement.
{"property": "capture of carriers at a defect's level", "host": "bixbyite Y₂O₃", "formula": "Y2O3", "space_group": "Ia-3", "defect": "Ge on a site of Y", "symbol": "Ge_Y", "level": "(-1/-2)", "lies_on": "site 2 of Y's 2 kinds (6 O at a mean 2.28 Å in the crystal)", "method": "Every value is calculated by DFT, and not measured, in our plane-wave PAW DFT code. Each is under its method's name: the screened hybrid HSE06; DD-r²SCAN, which is r²SCAN with a share of 1/ε∞ = 0.267 of unscreened exact exchange; the middle-range hybrid HISS; or plain r²SCAN, whose gap is too narrow. The cell has 160 sites, on r²SCAN's lattice, with one mean-value k-point and smooth cutoffs centred on 510 eV (HSE06 and HISS) and 540 eV (DD-r²SCAN and r²SCAN). Each charge's start came from a search of many sites, shapes and spins in r²SCAN and HSE06, on an earlier build. HSE06 relaxed those starts. To find two states that a downhill path joins, one charge's structure is then given the other charge and relaxed. Each method relaxed both states at those spins, and followed each along the line through the minima, with closed shells kept unpolarised. Lower electronic states were searched for at both minima's structures, and not at the other points. The points take a looser SCF tolerance than the default, which moved a test's energy by under 0.2 meV. Where the carrier leaves its orbital on the defect, the difference of the two curves is extended as a straight line. Levels have Kumagai and Oba's correction (Phys. Rev. B 89, 195205), and count from that method's own band edges. The ions beyond the cell are added, as a second vibration that a point charge displaces, to the relaxation energies, Huang–Rhys factors, light, barriers and cross-sections. Cross-sections follow Alkauskas, Yan and Van de Walle (Phys. Rev. B 90, 075202), on each method's anharmonic curves. All take HSE06's electron–phonon coupling with the bands within 26 meV of the edge, uncorrected for the cell's charge, and a point charge's Sommerfeld factor at HSE06's harmonic mean mass. That analysis is by our own code. There is no spin–orbit coupling, dispersion term, vibrational entropy or narrowing of the gap by vibrations.", "lab_check": {"result": "This kind missed most of the marks that were set before it was compared with measurements. Only its levels passed. The figures are HSE06's, mostly for Si, Ge and GaN, and no gate oxide or silicon nitride was checked.", "levels": "Passed in HSE06 and DD-r²SCAN, and missed in the other two. 55 of 57 were found, and missed by 0.13 eV on average (10% of the gap), and by up to 0.67. DD-r²SCAN's missed by 0.13, HISS's by 0.18 and r²SCAN's by 0.28. Differences within a host missed by 0.14 eV, which is 90% of their mean size, though those over 0.2 eV had the right sign in 93% of pairs. The only three in oxides (Ga₂O₃ and ZnO) were all about 0.4 eV too shallow (34 to 71% of their depth). HSE06's gaps of GaN and AlN are 8% too narrow, and the other hybrids' 5 to 16% too wide. Oxides' gaps may be further off.", "relaxation_energies": "Missed. 20 were too large by 0.17 eV on average (53% of the measured mean), as an offset and not a factor, and the other hybrids' were larger still. In GaN about 0.07 eV of that comes from how the measured ones are defined. Changes within a host were good to 28%, and those over 0.1 eV had the right sign in 96% of pairs. Ten phonon energies were 37% too low, largely as they leave out the ions beyond the cell.", "light": "Missed. All 16 energies were too low, by 0.45 eV on average (17%; DD-r²SCAN's missed by 12% and HISS's by 11%) and by up to 1.3 in ZnO, though changes over 0.2 eV within a host all had the right sign. Ten widths in GaN were within 11% on average, but their order was unreliable.", "cross_sections": "Missed badly. 30 of 44 got a value. The 16 that release under three times their relaxation energy were off by a median factor of 10, and by up to 10⁵. The other 14 were off by a median factor of about 6,000, and by up to 10¹⁰ or more, nearly all too low, as were all 7 at attractive centres.", "barriers": "Missed. The cross-sections' own had a value for only 11, which missed by 0.02 eV on average, or as much as their size. Of the 16 classical barriers on the curves, 8 were under 0.1 eV, and the rest were 0.12 to 2.3 eV. So a high barrier or a small cross-section here doesn't show that the real capture is slow."}, "known_error": "A random sample, of 69 levels of 25 defects, was repeated in HSE06 in a cell about twice as large, at one k-point. In gaps over 2 eV the levels moved by 0.3% of the gap on average, the relaxation energies by 1.5% of their mean and the barriers by 5% of theirs. In narrower gaps those were 1.3%, 7% and 27%, the last mostly in a few cases. Cross-sections typically moved under twofold, but at worst by over 10⁵ (in Ge). By the later, fuller set of those repeats, about one in nine distances between the minima, and one in seven Huang–Rhys factors, moved by 10% or more. Searching 26 crossings in all coordinates changed their barriers by about 20% of their mean, and lowered 5 by over 0.1 eV. In a small cell, VASP's HSE06 repeated 172 sums of the two relaxation energies to 0.3% of their mean in the wider gaps, and to 0.5% in the narrower. In one more it ended in another electronic state, and was 55% higher. A barrier that rests on an extended curve is rough. Searching 61 defects again, with three times the random moves, found a lower state at 7 of their 183 stable charges (4%).", "definitions": "Q is the mass-weighted distance along the straight line from the higher charge's minimum (x = 0) to the lower's (x = 1). A charge's relaxation energy is its energy at the other's structure above its own minimum. Its phonon energy is from the cell's curvature along Q about that minimum, and its Huang–Rhys factor counts the phonons in its relaxation. A barrier on the curves is the least classical energy at which the two states meet, with the carrier at its band's edge. Tunnelling or a crossing off the line can make a real activation energy far lower, and a repulsive centre's field adds to it. Marcus's is (released − λ)²/4λ, for the mean relaxation energy λ, where the two are within twofold. A capture is inverted if it releases more than the final charge's relaxation energy. Light's energies are vertical ones, between the level and that band's edge. They're given where they lie in the gap and both charges keep the carrier on the defect, and don't show that it glows. A width is at half height, for a Gaussian. It takes one vibration along the line for all those in the cell, and so is narrower than they would give wherever soft and stiff ones both take part. A cross-section is for direct capture by many phonons alone, into one final structure, and is the coefficient over √(3kT/m), with the density-of-states mass. It leaves out capture through excited or hydrogen-like states, other vibrations, Auger capture and light, so a real one can be far larger. The carrier is taken to be in its band, though many oxides trap holes by themselves. A host's atom between the sites, with an empty site beside it, has sometimes just swung aside by about 1 Å, with its bonds whole. A small v is a vacancy.", "notes_with_values_in_HSE06_unless_they_name_another_method": ["In this host HSE06 traps a hole with no defect, about 0.13 eV from its band's edge. So a defect binds one only by as much as its level is deeper than that.", "Some of these results are doubtful; see the notes after them."], "band_gap_eV": {"HSE06": 5.66, "DD-r²SCAN": 6.82, "HISS": 6.42, "r²SCAN": 4.67}, "level_above_valence_band_eV": {"HSE06": 4.95, "DD-r²SCAN": 5.54, "HISS": 5.55, "r²SCAN": 4.16}, "distance_between_the_minima_u½Å": {"HSE06": 5.91, "DD-r²SCAN": 6.1, "HISS": 6.02, "r²SCAN": 6.08}, "longest_move_of_an_atom_Å": {"HSE06": 0.63, "DD-r²SCAN": 0.65, "HISS": 0.64, "r²SCAN": 0.65}, "part_of_each_relaxation_energy_from_ions_beyond_the_cell_eV": 0.29, "states": [{"charge": -1, "net_spin_μB": 0, "structure_in_HSE06": "One Ge lies 0.31 Å from a 6-fold site of Y, with 2 O at 1.96 Å.", "relaxation_energy_eV": {"HSE06": 1.52, "DD-r²SCAN": 1.52, "HISS": 1.58, "r²SCAN": 1.46}, "phonon_energy_meV": {"HSE06": 22, "DD-r²SCAN": 22, "HISS": 22, "r²SCAN": 21}, "Huang_Rhys_factor": {"HSE06": 61.0, "DD-r²SCAN": 60.0, "HISS": 62.0, "r²SCAN": 59.0}}, {"charge": -2, "net_spin_μB": 1, "structure_in_HSE06": "One Ge lies 0.85 Å from a 6-fold site of Y, with 2 O at 1.93 to 1.95 Å.", "relaxation_is_a_rough_one_from_an_extended_curve_in": "HSE06, HISS and r²SCAN", "relaxation_energy_eV": {"HSE06": 1.62, "DD-r²SCAN": 1.68, "HISS": 1.74, "r²SCAN": 1.51}, "phonon_energy_meV": {"HSE06": 20, "DD-r²SCAN": 21, "HISS": 21, "r²SCAN": 20}, "Huang_Rhys_factor": {"HSE06": 71.0, "DD-r²SCAN": 69.0, "HISS": 73.0, "r²SCAN": 66.0}}], "electron_capture": {"reaction": "Ge_Y(-1) + e⁻ → Ge_Y(-2)", "centre": "repulsive", "energy_released_eV": {"HSE06": 0.71, "DD-r²SCAN": 1.28, "HISS": 0.87, "r²SCAN": 0.51}, "barrier_rests_on_an_extended_curve_in": "DD-r²SCAN", "barrier_on_the_curves_eV": {"DD-r²SCAN": 0.04}, "Marcus's_barrier_eV": {"HSE06": 0.12, "DD-r²SCAN": 0.02, "HISS": 0.09, "r²SCAN": 0.16}, "absorbed_light_that_frees_the_carrier_eV": {"HSE06": 2.23, "DD-r²SCAN": 2.79, "HISS": 2.45, "r²SCAN": 1.97}, "direct_multiphonon_cross_section_at_300_K_cm²": {"HSE06": 1.2e-19, "DD-r²SCAN": 1.3e-17, "HISS": 3.1e-19, "r²SCAN": 1.3e-20}, "its_range_among_the_hybrids_in_decades": 2.0, "in_HSE06": {"coupling_eV_per_u½Å": 0.0074, "coupling_taken_at": "Ge_Y(-2)", "Sommerfeld_factor_at_300_K": 0.015, "coefficient_at_300_K_cm³_per_s": 2e-12, "cross_section_cm²": {"150 K": 9.1e-22, "450 K": 9.6e-19}, "its_activation_energy_near_300_K_eV": 0.15}}, "hole_capture": {"reaction": "Ge_Y(-2) + h⁺ → Ge_Y(-1)", "centre": "attractive", "energy_released_eV": {"HSE06": 4.95, "DD-r²SCAN": 5.54, "HISS": 5.55, "r²SCAN": 4.16}, "barrier_rests_on_an_extended_curve_in": "HSE06, DD-r²SCAN and HISS", "barrier_on_the_curves_eV": {"HSE06": "over 2.5", "DD-r²SCAN": "over 2.5", "HISS": "over 2.5", "r²SCAN": "not found, as too few points count"}, "Marcus's_barrier_eV": {"HSE06": 1.82, "DD-r²SCAN": 2.43, "HISS": 2.27, "r²SCAN": 1.2}, "emitted_light_eV": {"HSE06": 3.43, "DD-r²SCAN": 4.03, "HISS": 3.97, "r²SCAN": 2.7}, "its_width_at_0_K_eV": {"HSE06": 0.44, "DD-r²SCAN": 0.43, "HISS": 0.44, "r²SCAN": 0.42}, "doubts_on_the_cross_section": "In HSE06 the capture releases over three times its relaxation energy, where one vibration gives far too little, and other routes usually take over. An attractive centre often captures much faster through its hydrogen-like states.", "direct_multiphonon_cross_section_at_300_K_cm²": {"HSE06": "under 1e-24", "DD-r²SCAN": "under 1e-24", "HISS": "under 1e-24"}, "in_HSE06": {"coupling_eV_per_u½Å": 0.0096, "coupling_taken_at": "Ge_Y(-2)", "Sommerfeld_factor_at_300_K": 40.0}}, "agreement_between_methods": {"the_level_lies": {"in the gap's upper half": "HSE06, DD-r²SCAN, HISS and r²SCAN"}, "the_lower_barrier_on_the_curves_is": {"the electron's": "HSE06, DD-r²SCAN and HISS"}, "the_electron's_capture_is": {"not inverted": "HSE06, DD-r²SCAN, HISS and r²SCAN"}, "the_hole's_capture_is": {"inverted": "HSE06, DD-r²SCAN, HISS and r²SCAN"}, "range_of_λ_among_the_hybrids_as_percent_of_its_mean": 6}, "atoms_in_HSE06": {"orbital_that_takes_the_carrier": "By Löwdin's projections at x = 0.5 and one k-point, which can make like atoms differ, it has 49% on Ge1 (mostly p), 9% on Y4 (mostly d), 8% on Y7 (mostly d) and 8% on Y6 (mostly d), and 1% on the half of the atoms that is furthest from the defect.", "bonds_and_near_distances_that_change_most_Å_from_-1_to_-2": ["O1–Y3 2.330 → 2.227", "O8–Y7 2.275 → 2.352", "O2–Y5 2.311 → 2.235", "Y1–O4 2.188 → 2.112", "Y2–O4 2.264 → 2.208", "O7–Y8 2.279 → 2.229"], "columns": "atom | place at x = 0, in Å from the defect's middle | move to x = 1, in Å | moments at x = 0 and 1, in μB | Bader charges likewise", "nearest_atoms": ["Ge1 | 0.00 0.00 0.00 | 0.35 0.42 0.32 | 0.00 0.47 | 1.32 0.73", "O1 | 1.30 0.98 -1.09 | 0.08 -0.01 -0.13 | 0.00 0.04 | -1.45 -1.45", "O2 | 1.30 -0.98 1.09 | 0.06 -0.08 0.01 | 0.00 0.04 | -1.45 -1.45", "O3 | -1.24 -1.49 -1.79 | -0.09 -0.06 -0.09 | 0.00 0.02 | -1.45 -1.45", "O4 | -1.24 1.50 1.80 | -0.27 0.14 0.25 | 0.00 0.00 | -1.45 -1.45", "O5 | -1.70 1.68 -1.42 | 0.00 0.02 0.01 | 0.00 0.02 | -1.46 -1.47", "O6 | -1.70 -1.68 1.42 | -0.03 0.00 0.01 | 0.00 0.02 | -1.46 -1.47", "Y1 | -2.60 -0.02 2.61 | -0.06 -0.02 0.01 | 0.00 0.01 | 2.24 2.23", "Y2 | -2.58 2.62 0.36 | -0.02 -0.01 0.03 | 0.00 0.01 | 2.23 2.23", "Y3 | 2.70 -0.02 -2.66 | 0.02 -0.01 -0.03 | 0.00 0.01 | 2.24 2.24", "Y4 | 2.70 0.02 2.67 | -0.03 0.03 -0.04 | 0.00 0.08 | 2.24 2.21", "Y5 | 2.70 -2.67 0.34 | 0.01 -0.01 -0.01 | 0.00 0.01 | 2.23 2.23", "Y6 | 2.69 2.67 -0.34 | -0.02 -0.02 0.02 | 0.00 0.08 | 2.23 2.21", "Y7 | 0.02 3.02 2.67 | 0.03 -0.05 -0.04 | 0.00 0.08 | 2.22 2.21", "O7 | 1.66 3.82 1.27 | 0.04 0.07 -0.01 | 0.00 0.02 | -1.49 -1.50", "O8 | -1.58 3.84 4.05 | 0.00 0.02 0.01 | 0.00 0.00 | -1.49 -1.48", "Y8 | 2.69 5.31 2.66 | 0.00 0.01 0.00 | 0.00 0.00 | 2.24 2.23"]}, "curves_in_HSE06": {"columns": "x | Q in u½Å | the cell's energy in eV above its own minimum, of Ge_Y(-1) | of Ge_Y(-2). Brackets mark a point that the curve leaves out, as one charge's electrons are changing their state there or before it, and a dash one that wasn't obtained.", "points": ["-1.01 | -5.97 | 2.636 | –", "-0.76 | -4.50 | 1.415 | –", "-0.52 | -3.05 | 0.620 | (1.839)", "-0.28 | -1.66 | 0.172 | (1.404)", "0.00 | 0.00 | 0.000 | (1.238)", "0.17 | 0.98 | 0.051 | 0.936", "0.33 | 1.97 | 0.189 | 0.612", "0.50 | 2.95 | 0.390 | 0.351", "0.67 | 3.94 | 0.634 | 0.161", "0.83 | 4.92 | 0.913 | 0.042", "1.00 | 5.91 | 1.231 | 0.000", "1.31 | 7.73 | 1.979 | 0.177", "1.56 | 9.19 | 2.823 | 0.631", "1.80 | 10.65 | 3.958 | 1.413", "2.06 | 12.18 | (5.495) | 2.601"]}, "host_crystal": {"primitive_cell_Å": ["5.3045 5.3045 5.3045", "5.3045 -5.3045 -5.3045", "-5.3045 5.3045 -5.3045"], "supercell_matrix": [[-1, 1, 0], [0, -1, 1], [1, 2, 1]], "nearest_image_Å": 15, "means_over_directions_in_r²SCAN": {"optical_permittivity": 3.75, "static_permittivity": 12.8, "mean_longitudinal_optical_phonon_meV": 74}, "masses_of_one_band_and_valley_in_HSE06": {"electron": {"density_of_states": 0.52, "harmonic_mean": 0.52}, "hole": {"density_of_states": 2.9, "harmonic_mean": 2.5}}}, "notes_on_the_results": {"notes_with_values_in_HSE06_unless_they_name_another_method": ["This Ge_Y(-1) lies 0.19 eV above the lowest that was found at that charge, which lies on site 1 of Y's 2 kinds (6 O at a mean 2.28 Å in the crystal). The level between the two charges' lowest states, which needs a change of site, is at 5.14 eV from the valence band's edge.", "In HSE06, DD-r²SCAN, HISS and r²SCAN an atom moves by over 0.6 Å, so one straight vibration describes the change only roughly.", "In DD-r²SCAN the carrier changes its orbital on the defect between the minima. The curves keep to one orbital, so barriers beyond that change are less sure."]}, "run_times": ["HSE06 relaxation and search for lower electronic states in our DFT code, 4 runs (160 atoms): 28 to 56 s each on one H100.", "HSE06 in our DFT code: both charges' relaxations, the points of both curves, and the searches for lower electronic states (160 atoms): 315 s on one H100.", "HSE06 relaxation of the perfect supercell, and band edges in the primitive cell, in our DFT code (160 atoms): 20 s on one H200.", "HSE06 electron–phonon couplings with the band edges in our DFT code (160 atoms): 222 s on one H100.", "DD-r²SCAN in our DFT code: both charges' relaxations, the points of both curves, and the searches for lower electronic states (160 atoms): 351 s on one H100.", "DD-r²SCAN relaxation of the perfect supercell, and band edges in the primitive cell, in our DFT code (160 atoms): 20 s on one H200.", "HISS in our DFT code: both charges' relaxations, the points of both curves, and the searches for lower electronic states (160 atoms): 342 s on one H100.", "HISS relaxation of the perfect supercell, and band edges in the primitive cell, in our DFT code (160 atoms): 37 s on one H200.", "r²SCAN in our DFT code: both charges' relaxations, the points of both curves, and the searches for lower electronic states (160 atoms): 1,682 s on 32 vCPUs (AMD EPYC 9755).", "r²SCAN relaxation of the perfect supercell, and band edges in the primitive cell, in our DFT code (160 atoms): 18 s on 32 vCPUs (AMD EPYC)."]}